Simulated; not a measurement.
{"formula": "YFe", "space_group": "R-3m", "property": "relaxed structure and formation energy", "method": {"name": "r²SCAN+rVV10", "program": "dft", "known_error": "On layered crystals in our tests, it missed measured formation enthalpies by 0.08 eV per atom and volumes by 1.9% on average. Its competing phases and elements may have used any of our builds. Put on one zero, their energies agreed within 0.13 meV per atom in nine of ten, but about one magnetic run in fifty ended in another state."}, "notes": ["A learned potential took the relaxation's first steps, and DFT finished it. No distortion of lower symmetry was looked for, except any that an order of spins or orbitals brings, so the crystal may be unstable against one.", "The hull is built from a list of measured and predicted phases of these elements, in the same method. Most of those were relaxed by a learned potential and then loosely by DFT, which in a few left the potential's cell as it was.", "In our tests the cohesive energies of 22 transition metals missed by 0.4 eV per atom on average, and a compound carries its elements' errors in proportion.", "The states at the Fermi level are averaged over about 0.1 eV.", "r²SCAN puts the magnetic metals Cr, Fe and Co too low in energy beside many of their compounds, so one that has been made can seem unstable, most of all where that element is among its competing phases. In our tests, the formation energies of CoSb, Co₂P, Zr₂Co, HfCo₂, FeGe, FeSi and Cr₃Si lay about 0.1 to 0.2 eV per atom above measured ones, but those of Pt's alloys with Cr or Fe (CrPt₃, FePt, FePt₃ and Fe₃Pt) lay about as far below.", "r²SCAN+rVV10 can give a metal moments that are too large, or that the real one lacks, and can choose the wrong order."], "structure": {"cell": {"a": 4.003, "c": 19.921}, "sites": [["Y", "6c", 0, 0, 0.0911], ["Fe", "6c", 0, 0, 0.3249]], "relaxed_in": "r²SCAN+rVV10", "before_relaxation": {"source": "a calculated one, made by putting other elements into a structure from the Materials Project or the Crystallography Open Database and relaxing it with the learned potential PET-OMat", "space_group": "R-3m", "cell": {"a": 3.905, "c": 20.714}, "sites": [["Y", "6c", 0, 0, 0.0897], ["Fe", "6c", 0, 0, 0.3307]]}}, "values": {"formation_energy_eV_per_atom": 0.162, "energy_above_hull_meV_per_atom": 170, "cohesive_energy_eV_per_atom": 4.47, "band_gap_eV": 0.0, "states_at_fermi_level_per_eV_per_atom": 0.86, "unenhanced_sommerfeld_coefficient_mJ_per_K2_per_mol_of_atoms": 2.03, "density_g_per_cm3": 5.22, "volume_Å3_per_atom": 23.03, "magnetic_order": "ferromagnetic", "kind_of_order_is_decided_in_this_method": true, "net_moment_μB_per_formula_unit": 1.54, "dimensions_of_bonding": 2, "is_polar": false, "nearest_neighbours_Å": {"Fe–Fe": 2.34, "Y–Fe": 2.84}, "neighbours": {"Y": "6 Fe (3 at 2.84 and 3 at 3.05 Å) and 1 Y at 3.63 Å", "Fe": "3 Fe at 2.34 Å and 6 Y (3 at 2.84 and 3 at 3.05 Å)"}, "lowest_mixture_of_other_formulas": [{"formula": "Y6Fe23", "space_group": "Fm-3m", "share_of_atoms": 0.63, "formation_energy_eV_per_atom": -0.012, "structure_is_from": "the Materials Project"}, {"formula": "Y", "share_of_atoms": 0.37}], "energy_above_that_mixture_meV_per_atom": 170}, "notes_on_the_results": {"notes": ["The strongest bonds, judged by their lengths, form layers, and the shortest contact between those is Y–Y at 3.79 Å.", "The formation energy is relative to hcp Y (ferromagnetic in r²SCAN+rVV10, unlike the real metal; the moments lower that metal by about 40 meV per Y atom) and ferromagnetic bcc Fe.", "Another structure of this formula, one built by analogy in space group Pnma, lies 35 meV per atom below the crystal. That structure has a formation energy of 0.128 eV per atom and 21.8 Å³ per atom, and is listed with 8 atoms in its primitive cell. On its own mesh of k-points, that structure's gap is zero in r²SCAN+rVV10.", "The relaxed crystal is itself among the listed phases, one built by analogy with a form of YCo."]}, "run_times": {"relaxation_and_ground_state": ["r²SCAN+rVV10 single point, 15 runs: from 7 s (4 atoms, 108 k-points, spin-polarised) to 57 s (16 atoms, 676 k-points, spin-polarised) on 4 vCPUs, summing to 3.7 min.", "r²SCAN+rVV10 single point, 5 runs (8 atoms, spin-polarised, light settings): from 5 s to 17 s (both of those: 256 k-points) on 16 vCPUs, summing to 47 s.", "r²SCAN+rVV10 relaxation, 8 runs: from 9 s (4 atoms, 500 k-points, 2 steps) to 3.2 min (16 atoms, 121 k-points, spin-polarised, 7 steps) on 4 vCPUs, summing to 5.6 min.", "r²SCAN+rVV10 relaxation (4 atoms, 2,704 k-points, spin-polarised, 8 steps): 5 s on one H100 GPU.", "r²SCAN+rVV10 single point, 2 runs (spin-polarised, light settings): 25 s (8 atoms, 256 k-points) and 27 s (4 atoms, 500 k-points) on 4 vCPUs (Intel Xeon 6975P-C).", "r²SCAN+rVV10 relaxation (4 atoms, 500 k-points, spin-polarised, 11 steps): 22 min on 4 vCPUs (AMD EPYC 7R43).", "r²SCAN+rVV10 single point with band energies (4 atoms, 2,704 k-points, bands at 213 k-points, spin-polarised): 57 s on 4 vCPUs (Intel Xeon Platinum 8259CL).", "Together these used 2.4 vCPU-hours and 5 s of an H100."]}}